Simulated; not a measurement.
{"formula": "BaF2", "space_group": "Fm-3m", "property": "the optical frequencies, with the atoms that move in each", "method": {"name": "lattice dynamics at Γ, starting from the crystal as relaxed in vdW-DF3-opt2", "program": "VASP 6.6.1", "run_in": "vdW-DF3-opt2", "as_run": ["VASP calculated the vibrations at Γ from displacements in vdW-DF3-opt2, for the relaxed crystal."], "in_general": "The harmonic frequencies at the zone centre of the primitive cell are calculated in the ground state's own method and magnetic order, for a metal or an insulator. They leave out the longitudinal shift, anharmonicity and the rest of the zone, so they can't show that a crystal is stable. Against 15 or more crystals' measurements, r²SCAN's and HSE06's highest frequency was typically 2 or 3% off, more if soft. Our DFT code gives the force constants, or VASP the forces on displaced atoms, from which our own scripts take them. The scripts impose the crystal's symmetry and the acoustic sum rule, and find the modes."}, "notes": ["VASP calculated the vibrations at Γ from displacements in vdW-DF3-opt2, for the relaxed crystal."], "structure": {"cell": {"a": 6.175}, "sites": [["Ba", "4a", 0, 0, 0], ["F", "8c", 0.25, 0.25, 0.25]], "relaxed_in": "vdW-DF3-opt2", "starting_structure": "a measured one from the Crystallography Open Database"}, "values": {"lowest_optical_vibration_at_Γ_in_cm⁻¹": 185, "highest_vibration_at_Γ_without_the_longitudinal_shift_in_cm⁻¹": 245}, "notes_on_the_results": {"notes": ["Optical vibrations at Γ in cm⁻¹, each with the element that has the largest share of its kinetic energy: 185 (×3, 78% F), 245 (×3, 100% F). In a polar crystal these are the transverse frequencies.", "Each element's frequency in cm⁻¹, if one of its atoms moved in every primitive cell, all in step, with the other atoms held, as a root mean square over sites and directions: Ba 86 and F 208. The root mean square of all the frequencies at Γ, with the three acoustic ones as zero, is 177 cm⁻¹."]}, "run_times": {"this_calculation": ["VASP, vdW-DF3-opt2 forces in one displaced cell for Γ phonons, 2 runs (3 atoms, 6×6×6 k-mesh): 18 to 27 s each on 16 vCPUs."]}}